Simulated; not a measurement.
{"formula": "MgCd2WO6", "space_group": "P2_1/c", "property": "band gap", "method": {"name": "HSE06, without phonons or spin–orbit coupling, but for the values that name the coupling", "program": "dft"}, "notes": ["The change that spin–orbit coupling makes to the gap is from HSE06 made self-consistent with it.", "Coordinates of k are in the reciprocal axes of the conventional cell."], "structure": {"cell": {"a": 5.359, "b": 5.498, "c": 9.399, "beta": 124.66}, "sites": [["Mg", "2a", 0, 0, 0], ["Cd", "4e", 0.2606, 0.0446, 0.7504], ["W", "2d", 0.5, 0, 0.5], ["O", "4e", 0.1608, 0.0379, 0.2607], ["O", "4e", 0.2572, 0.6905, 0.0488], ["O", "4e", 0.372, 0.2101, 0.0565]], "relaxed_in": "r²SCAN", "starting_structure": "a calculated one from the Alexandria database"}, "values": {"band_gap_eV": 4.04, "gap_type": "indirect", "valence_top_at": "Γ", "conduction_bottom_at": "zone-boundary point k = (0.5, 0, 0)", "least_direct_gap_eV": 4.17, "least_direct_gap_at": "Γ", "band_gap_with_spin_orbit_eV": 3.98, "least_direct_gap_with_spin_orbit_eV": 4.12}, "ground_state": {"method": "r²SCAN", "program": "dft", "energy_above_hull_meV_per_atom": 13, "band_gap_eV": 3.03, "band_gap_with_spin_orbit_eV": 2.97, "magnetic_order": "none"}, "notes_on_the_results": {"on_the_method": {"known_error": "In our tests on 35 oxides of early transition metals to which it gave over 4 eV, HSE06's gap was always wider than the measured one, mostly an edge of absorption, by 1.0 eV on average."}}, "run_times": {"this_property": ["HSE06 single point with band energies, 2 runs (20 atoms): 17 s (18 k-points, bands at 1 k-point) and 24 s (24 k-points, bands at 5 k-points) on 16 vCPUs (Intel Xeon).", "HSE06+SOC single point with band energies (20 atoms, 18 k-points, bands at 1 k-point): 1.7 min on 32 vCPUs (Intel Xeon).", "Together these used 65 vCPU-minutes."]}}